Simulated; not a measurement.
{"formula": "C5H8AgBrN2", "space_group": "C2/c", "property": "band gap under pressure", "method": {"name": "r²SCAN+rVV10, from cells of slightly less and more volume with the shape and atoms relaxed, at 0 K", "program": "dft", "known_error": "In our tests of r²SCAN on nine mostly stiff crystals without moments, the gap's dE/d ln V was on average 1.0 eV from the measured one and its dE/dP 7 meV per GPa, though a soft crystal's error per GPa can be many times that."}, "notes": ["Its molecules, chains or layers are only weakly bound to one another, so the modulus, and any slope per GPa, is rough.", "The remaining notes are on the crystal's structure and ground state.", "r²SCAN+rVV10 puts Cu's and Ag's filled d levels too high, so such a compound's gap is typically 0.6 to 1.1 eV too narrow, and can close."], "caution": "Some of these results are doubtful; see the notes after them.", "structure": {"cell": {"a": 14.94, "b": 13.877, "c": 7.617, "beta": 109.16}, "sites": [["Ag", "8f", 0.0502, 0.0763, 0.1184], ["C", "8f", 0.0883, 0.4118, 0.5886], ["C", "8f", 0.1122, 0.233, 0.8749], ["C", "8f", 0.1433, 0.2938, 0.1491], ["C", "8f", 0.175, 0.3596, 0.7143], ["C", "8f", 0.1776, 0.357, 0.0488], ["N", "8f", 0.1026, 0.2165, 0.0388], ["N", "8f", 0.157, 0.3173, 0.8749], ["H", "8f", 0.028, 0.3628, 0.539], ["H", "8f", 0.0685, 0.4718, 0.6609], ["H", "8f", 0.0907, 0.1856, 0.7558], ["H", "8f", 0.1033, 0.4409, 0.468], ["H", "8f", 0.1464, 0.2979, 0.2923], ["H", "8f", 0.196, 0.301, 0.6405], ["H", "8f", 0.2167, 0.4234, 0.0853], ["H", "8f", 0.2356, 0.4078, 0.7667], ["Br", "8f", 0.1442, 0.0681, 0.4984]], "relaxed_in": "r²SCAN+rVV10", "starting_structure": "a measured one from the Crystallography Open Database"}, "values": {"gap_slope_with_pressure_meV_per_GPa": 25.8, "gap_slope_with_log_volume_eV": -0.33, "least_direct_gap_slope_with_log_volume_eV": -0.33, "hydrostatic_bulk_modulus_GPa": 13.0}, "ground_state": {"method": "r²SCAN+rVV10", "program": "dft", "energy_above_hull_meV_per_atom": 186, "band_gap_eV": 3.11, "magnetic_order": "none"}, "notes_on_the_results": {"notes": ["With 2% less and more volume (steps of 0.02 in ln V), and the shape and atoms relaxed, the pressure changes by +0.28 and −0.24 GPa, which is a bulk modulus of 13.0 GPa. Each 1% of volume changes a by 0.37%, b by 0.28% and c by 0.42%, and the angles too.", "The r²SCAN+rVV10 gap changes by +6 meV when squeezed and by −8 meV when stretched, so dE/d ln V is −0.33 eV and dE/dP is 25.8 meV per GPa.", "The gap stays direct, so the least direct gap has nearly the same slope.", "A slope of under 1 eV in the volume is within the method's error, so even its sign is unsure."]}, "run_times": {"this_property": ["r²SCAN+rVV10 relaxation in a fixed cell, 9 runs (68 atoms, 60 k-points): from 33 s (1 step) to 2.0 min (6 steps) on 16 vCPUs (Intel Xeon), summing to 12 min.", "r²SCAN+rVV10 single point with band energies, 3 runs (68 atoms, 12 k-points, bands at 40 k-points): 21 to 28 s each on 16 vCPUs (Intel Xeon), summing to 77 s.", "Together these used 3.6 vCPU-hours."]}}